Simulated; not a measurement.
{"formula": "Fe2TiSi", "space_group": "Fm-3m", "property": "point defect", "of": {"defect": "Ge on Si's site"}, "method": {"name": "r²SCAN supercell at one k-point, searched from several starting structures in PBEsol, corrected for its size, and set against HSE06's band edges", "program": "VASP 6.6.1, with our DFT code for the band edges and the permittivity, and pydefect 0.10.1 for the correction", "known_error": "This sort of defect wasn't checked systematically, but donors' levels deeper than 0.1 eV were 0.4 eV from measured ones on average, and anion vacancies' 0.6 eV; formation energies were 0.5 eV off for Schottky and Frenkel pairs, nearly all in halides, and a like calculation of neutral oxygen vacancies was 0.8 eV off."}, "notes": ["An electron that might trap itself beside it wasn't sought. Only the nearest neighbours are listed, so longer bonds may be left out. HSE06 may make the gap of a non-magnetic compound of Fe far too wide, as it does pyrite's by over 1 eV, so levels may lie nearer one edge or both than is given. The edges' error also passes into the formation energies of charged states, and of those with a shallow or localised carrier.", "The remaining notes are on the crystal's structure and ground state.", "In an intermetallic compound, boride, carbide or silicide of a transition metal, the gap in r²SCAN can be too wide as well as too narrow."], "structure": {"cell": {"a": 5.644}, "sites": [["Fe", "8c", 0.25, 0.25, 0.25], ["Ti", "4a", 0, 0, 0], ["Si", "4b", 0.5, 0.5, 0.5]], "relaxed_in": "r²SCAN", "starting_structure": "a calculated one from the Materials Cloud three-dimensional crystals database, as copied in the data set Massive Atomic Diversity"}, "values": {"host_band_gap_eV": 1.93, "stable_charges": [0], "transition_levels": [], "formation_energy_with_fermi_level_at_valence_band_top_eV": {"0": 0.39}, "formation_energy_with_fermi_level_in_mid_gap_eV": 0.39, "growth_for_these_energies": {"favours_the_defect": "most", "chemical_potentials_from_elements_at_0_K_eV": {"Ge": -0.55, "Si": -1.11}, "in_equilibrium_with": ["elemental Fe", "solid TiFeGe from our own calculations"]}}, "ground_state": {"method": "r²SCAN", "program": "our DFT code", "energy_above_hull_meV_per_atom": 0, "magnetic_order": "none"}, "notes_on_the_results": {"notes": ["Charges from +2 to −2 were calculated, in a supercell of 64 atoms whose images lie 9.8 Å apart. There, at one mean-value k-point, away from Γ, VASP relaxed 13 defect structures with PBEsol, and then, with r²SCAN, the best at each charge that the defect held. A relaxation stops, often at its first step in the second functional, once it is predicted to gain under 4 meV more in the first or 8 meV in the second, and that gain is counted. One that runs out of steps may have up to 50 meV left. The size correction (after Kumagai and Oba) uses a static permittivity of 49.", "Aligned by the mean electrostatic potential, HSE06's valence-band top lies 0.52 eV below r²SCAN's, and its conduction-band bottom 0.64 eV above r²SCAN's, whose gap is 0.77 eV with the supercell's settings. Unless it is said below, a deep level stays put while those edges move, so its depth changes by that edge's shift.", "The defect is neutral at every Fermi level, with no level in the gap.", "At a charge of 0, it has 8 Fe at 2.47 Å and 6 Ti at 2.83 Å, where Si had 8 Fe at 2.44 Å and 6 Ti at 2.82 Å."]}, "run_times": {"this_property": ["Our DFT code, r²SCAN single point (4 atoms, 6×6×6 k-mesh): 4 s on 4 vCPUs (AMD EPYC).", "Our DFT code, HSE06 single point with band energies (4 atoms, 7×7×7 k-mesh, bands at 1 k-point): 14 s on 16 vCPUs (AMD EPYC).", "Our DFT code, r²SCAN single point with band energies (4 atoms, 432 k-points, bands at 4 k-points): 4 s on 4 vCPUs (AMD EPYC).", "Our DFT code, r²SCAN DFPT Γ-point phonons, permittivity and Born charges with their ground state (4 atoms, 8×8×8 k-mesh, further k-points of its own for the field's response): 17 s on 4 vCPUs (AMD EPYC).", "pydefect, finite-size charge corrections, 11 runs: 2 s each on 4 vCPUs (AMD EPYC), summing to 22 s.", "Its runs, timed or not, include those on the perfect crystal, and any on an element, but not those behind its hull of competing phases."]}}